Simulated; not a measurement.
{"formula": "Ti2Cu3Al", "space_group": "P6_3/mmc", "property": "plasma frequency and Fermi velocity", "method": {"name": "r²SCAN", "program": "The DFT code and BoltzTraP2 26.3.1", "known_error": "In our tests on 28 metals, its plasma frequencies missed the measured ones by 13% in the median and were mostly too high, most of all in the magnets Fe and FeSn, at 1.7 and 2.6 times the measured."}, "notes": ["BoltzTraP2 interpolated the bands from 280 irreducible k-points. The sums over the Fermi surface are at 300 K, without spin–orbit coupling. The plasma frequency is Drude's, unscreened. All electrons are taken to have one mean free path λ, which isn't calculated. Correlations that make electrons heavier are left out.", "These are the figures of the magnetic order that is given, and can change much with that order.", "The remaining notes are on the crystal's structure and ground state.", "r²SCAN can give a metal moments that are too large, or that the real one lacks, and can choose the wrong order."], "structure": {"cell": {"a": 4.945, "c": 7.881}, "sites": [["Ti", "4f", "1/3", "2/3", 0.0634], ["Cu", "6h", 0.8289, 0.6578, 0.25], ["Al", "2a", 0, 0, 0]], "relaxed_in": "r²SCAN", "starting_structure": "a calculated one from the Alexandria database"}, "values": {"plasma_frequency_eV": 4.04, "rms_fermi_velocity_1e5_m_per_s": 3.96, "resistivity_times_mean_free_path_1e-16_ohm_m2": 12.8, "lowest_plasma_frequency_eV": 3.8, "highest_plasma_frequency_eV": 4.48, "resistivity_times_mean_free_path_along_best_axis_1e-16_ohm_m2": 10.2, "resistivity_times_mean_free_path_along_worst_axis_1e-16_ohm_m2": 14.8, "spin_polarisation_of_current_percent": -29}, "ground_state": {"method": "r²SCAN", "program": "dft", "energy_above_hull_meV_per_atom": 0, "magnetic_order": "ferromagnetic"}, "notes_on_the_results": {"notes": ["The plasma frequency is 3.80 eV in the ab plane and 4.48 along c, with a root mean square of 4.04.", "The resistivity times λ is 14.8 × 10⁻¹⁶ Ω m² in the ab plane and 10.2 along c, with a harmonic mean of 12.8.", "The mean plasma frequency is 2.41 eV for the majority spin and 3.24 eV for the minority spin, which add in squares. In these sums the two spins have 0.29 and 0.26 states per eV and atom, with root-mean-square velocities of 3.27 and 4.61 × 10⁵ m/s. With one relaxation time, the current's spin polarisation is 29%, in favour of the minority spin."]}, "run_times": {"this_property": ["r²SCAN single point with band energies, 5 runs (12 atoms, 700 k-points, spin-polarised): from 16 s (bands at 56 k-points) to 37 s (bands at 320 k-points) on 16 vCPUs, summing to 2.0 min.", "BoltzTraP2, band interpolation and Boltzmann transport, 3 runs (12 atoms, 15 bands): from 8 s (56 irreducible k-points) to 10 s (280 irreducible k-points) on 4 vCPUs (AMD EPYC), summing to 28 s.", "Together these used 34 vCPU-minutes."]}}